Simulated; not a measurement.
{"formula": "Rb2PbRhCl8", "space_group": "P-1", "property": "relaxed structure and formation energy", "method": {"name": "r²SCAN+rVV10", "program": "dft", "known_error": "On compounds with a large volume per atom in our tests, it missed measured formation enthalpies by 0.06 eV per atom and volumes by 1.7% on average. Its competing phases and elements may have used any of our builds. Put on one zero, their energies agreed within 0.13 meV per atom in nine of ten, but about one magnetic run in fifty ended in another state."}, "notes": ["A learned potential took the relaxation's first steps, and DFT finished it. No distortion of lower symmetry was looked for, except any that an order of spins or orbitals brings, so the crystal may be unstable against one.", "The values with spin–orbit coupling rest on a further run, with no atom moved and the spins started along c. All the others leave it out. In our tests on four compounds of Pb, formation energies lay 0.12 eV per atom below measured enthalpies on average without the coupling, and 0.03 below with it.", "The hull is built from a list of measured and predicted phases of these elements, in the same method. Most of those were relaxed by a learned potential and then loosely by DFT, which in a few left the potential's cell as it was.", "In our tests the cohesive energies of 22 transition metals missed by 0.4 eV per atom on average, and a compound carries its elements' errors in proportion.", "Without spin–orbit coupling, which lowers free atoms of Tl, Pb, Bi and Po, the cohesive energy is too high.", "A label such as Cl1 counts that element's sites, in the structure's order.", "The formation energy is relative to bcc Rb, fcc Pb, fcc Rh and Cl₂ molecules.", "Our list of phases has no other structure of this formula, so none was compared.", "Its gap is called direct or indirect in the zone of the magnetic cell, which is twice as large as the crystal's primitive cell and folds its bands.", "Without spin–orbit coupling, the gap in r²SCAN+rVV10 of a compound of Pb, Bi or Po can be far wider than the real one, as it is in PbTe and Bi₂Te₃.", "r²SCAN+rVV10 can choose the wrong magnetic order, or give one to a crystal that really has none."], "values": {"formation_energy_eV_per_atom": -1.424, "energy_above_hull_meV_per_atom": 92, "cohesive_energy_eV_per_atom": 3.18, "band_gap_eV": 0.13, "gap_is_direct": false, "least_direct_gap_eV": 0.35, "density_g_per_cm3": 3.46, "volume_Å3_per_atom": 30.57, "magnetic_order": "antiferromagnetic", "kind_of_order_is_decided_in_this_method": true, "net_moment_μB_per_formula_unit": 0.0, "formation_energy_with_spin_orbit_eV_per_atom": -1.402, "band_gap_with_spin_orbit_eV": 0.12, "dimensions_of_bonding": 3, "is_polar": false, "nearest_neighbours_Å": {"Rh–Cl": 2.34, "Pb–Cl": 2.63, "Rb–Cl": 3.2}, "neighbours": {"Rb": "8 Cl at 3.20 to 3.46 Å", "Pb": "6 Cl (2 at 2.63, 2 at 2.81 and 2 at 2.84 Å) [PbCl₆ octahedron, angles 71 to 109°]", "Rh": "6 Cl (2 at 2.34, 2 at 2.35 and 2 at 2.36 Å) [RhCl₆ octahedron]", "Cl1": "1 Rh at 2.35 Å and 3 Rb (1 at 3.24, 1 at 3.35 and 1 at 3.36 Å)", "Cl2": "1 Pb at 2.63 Å and 2 Rb at 3.20 and 3.28 Å", "Cl3": "1 Rh at 2.34 Å, 1 Pb at 2.81 Å (Rh–Cl–Pb 100°) and 2 Rb at 3.37 and 3.46 Å", "Cl4": "1 Rh at 2.36 Å, 1 Pb at 2.84 Å (Rh–Cl–Pb 99°) and 1 Rb at 3.38 Å"}, "shortest_distances_of_other_pairs_Å": {"Pb–Rh": 3.96}, "lowest_mixture_of_other_formulas": [{"formula": "Rb2RhCl6", "space_group": "Fm-3m", "share_of_atoms": 0.75, "formation_energy_eV_per_atom": -1.533, "structure_is_from": "Alexandria"}, {"formula": "PbCl2", "space_group": "Pnma", "share_of_atoms": 0.25, "formation_energy_eV_per_atom": -1.464, "structure_is_from": "the Materials Project"}], "energy_above_that_mixture_meV_per_atom": 92}, "structure": {"cell": {"a": 6.363, "b": 7.912, "c": 8.049, "alpha": 77.69, "beta": 72.54, "gamma": 73.39}, "sites": [["Rb", "2i", 0.3742, 0.3189, 0.3681], ["Pb", "1a", 0, 0, 0], ["Rh", "1c", 0, 0.5, 0], ["Cl", "2i", 0.1503, 0.5476, 0.6936], ["Cl", "2i", 0.1795, 0.0175, 0.658], ["Cl", "2i", 0.2495, 0.6447, 0.042], ["Cl", "2i", 0.2677, 0.2249, 0.0154]], "relaxed_in": "r²SCAN+rVV10", "before_relaxation": {"source": "a calculated one from the Alexandria database", "space_group": "P-1", "cell": {"a": 6.593, "b": 8.094, "c": 8.44, "alpha": 78.02, "beta": 70.05, "gamma": 75.77}, "sites": [["Rb", "2i", 0.3513, 0.3257, 0.3658], ["Pb", "1a", 0, 0, 0], ["Rh", "1c", 0, 0.5, 0], ["Cl", "2i", 0.1655, 0.5445, 0.7], ["Cl", "2i", 0.2377, 0.0111, 0.6704], ["Cl", "2i", 0.2385, 0.6504, 0.0413], ["Cl", "2i", 0.2498, 0.2376, 0.0202]]}}, "notes_on_the_results": {"notes": ["Through its 6 Cl, Pb shares edges with 2 Rh. Through its 6 Cl, Rh shares edges with 2 Pb. That count leaves out Rb.", "Spin–orbit coupling changes the gap by at most a third, and on average narrows the direct gaps by under a third of the least one, so the bands are taken not to be inverted by it."]}, "run_times": {"relaxation_and_ground_state": ["The learned potential PET-MAD, first guess at the structure, which DFT may not use (12 atoms): 13 s on 4 vCPUs (Intel Xeon).", "r²SCAN+rVV10 single point, 31 runs: from 7 s (12 atoms, 80 k-points, light settings) to 2.3 min (24 atoms, 40 k-points, spin-polarised, light settings) on 16 vCPUs (Intel Xeon), summing to 20 min.", "r²SCAN+rVV10 relaxation, 2 runs (12 atoms, 120 k-points, spin-polarised): 22 s (2 steps) and 44 s (6 steps) on 16 vCPUs (Intel Xeon).", "r²SCAN+rVV10 single point with band energies, 3 runs (24 atoms, spin-polarised): from 23 s (18 k-points, bands at 13 k-points) to 3.9 min (144 k-points, bands at 145 k-points) on 16 vCPUs (Intel Xeon), summing to 5.5 min.", "r²SCAN+rVV10+SOC single point with band energies, 2 runs (24 atoms, 18 k-points): 60 s (bands at 13 k-points) and 2.2 min (with a search for the band edges over many further k-points) on 16 vCPUs (Intel Xeon).", "Together these used 8.0 vCPU-hours."]}}